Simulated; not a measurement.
{"formula": "Sc3IrO6", "space_group": "R-3", "property": "phonon spectrum", "method": {"name": "harmonic phonons by finite displacements in r²SCAN", "program": "The DFT code for the forces and phonopy 4.13 for the interpolation, with our own scripts for the force constants and sums", "known_error": "In our tests of r²SCAN on insulators without moments, the highest optical frequency at Γ, without any longitudinal shift, was typically 1.3% from the measured one (91 crystals) and the entropy at 298 K 1.2% (62), with nine in ten within about 6 and 4%, but one soft polar mode was 30% too low."}, "notes": ["The force constants are from frozen waves at 4 distinct wavevectors, on a superlattice that is at least 12 Å across.", "The LO–TO splitting is from Born charges and ε∞ found by perturbation theory with r²SCAN.", "The optical frequencies at Γ are without the shift of the longitudinal modes.", "The sums over the modes are given whether or not the crystal survives to each temperature, and leave out anharmonicity and thermal expansion.", "An instability between the calculated wavevectors could be missed, as could a weak one to a uniform strain.", "The Debye temperature is that of a Debye spectrum with the same mean frequency, and can lie far from the usual one, which rests on the sound waves.", "The dispersion's lines are in the reciprocal axes of the conventional cell, and run from Γ up to the wave that doubles the primitive cell. A point with * is interpolated, which is least sure for the lowest branches, and can make a real mode imaginary. At ζ = 0 the longitudinal modes have their shift for that direction.", "Wavevectors q are in the reciprocal axes of the conventional cell.", "The values leave out spin–orbit coupling.", "The remaining notes are on the crystal's structure and ground state.", "In our tests on compounds of Rh, Ir, Pd, Pt or Au with oxygen or a halogen, the gap in r²SCAN was typically 30 to 50% narrower than HSE06's, which may itself be too wide.", "With spin–orbit coupling a gap in r²SCAN is usually too narrow, so it needn't be nearer the real one than the gap without."], "structure": {"cell": {"a": 8.851, "c": 10.367}, "sites": [["Sc", "18f", 0.0425, 0.2665, 0.2057], ["Ir", "3a", 0, 0, 0], ["Ir", "3b", 0, 0, 0.5], ["O", "18f", 0.0212, 0.2148, 0.4011], ["O", "18f", 0.0275, 0.1861, 0.8694]], "relaxed_in": "r²SCAN", "starting_structure": "a calculated one from the Alexandria database"}, "values": {"has_imaginary_modes": false, "highest_frequency_cm-1": 698, "optical_frequencies_at_gamma_cm-1": [121, 126, 126, 175, 175, 191, 195, 204, 206, 206, 209, 209, 242, 254, 254, 310, 312, 312, 312, 312, 328, 328, 328, 333, 355, 355, 372, 373, 373, 385, 385, 394, 403, 414, 423, 441, 441, 443, 443, 455, 473, 484, 484, 522, 526, 526, 527, 527, 568, 606, 606, 615, 615, 631, 655, 655, 676], "highest_longitudinal_frequency_at_gamma_cm-1": 698, "frequencies_at_zone_boundary_cm-1": {"q = (1/2, 0, 1/2)": [80, 83, 87, 96, 136, 142, 154, 164, 174, 176, 184, 201, 226, 228, 234, 247, 253, 256, 288, 292, 300, 304, 324, 325, 332, 339, 342, 353, 357, 358, 368, 371, 386, 392, 397, 402, 409, 414, 426, 441, 450, 453, 467, 486, 493, 504, 514, 518, 544, 568, 574, 576, 592, 609, 620, 639, 649, 664, 679, 681], "q = (0, 1/2, 1)": [93, 104, 115, 119, 131, 136, 139, 156, 156, 165, 184, 201, 214, 221, 231, 264, 268, 274, 278, 291, 300, 304, 317, 318, 326, 328, 345, 353, 355, 356, 365, 367, 378, 382, 394, 407, 411, 414, 425, 430, 438, 441, 475, 504, 505, 512, 514, 532, 546, 548, 565, 577, 603, 613, 632, 645, 653, 660, 671, 685], "q = (0, 0, 3/2)": [111, 115, 115, 120, 120, 120, 162, 162, 167, 167, 191, 192, 212, 212, 229, 229, 254, 272, 272, 293, 303, 309, 309, 331, 331, 335, 335, 348, 352, 360, 360, 372, 372, 376, 400, 409, 409, 415, 419, 432, 432, 455, 459, 502, 503, 503, 525, 525, 566, 566, 573, 573, 588, 625, 646, 646, 650, 650, 664, 687]}, "dispersion_cm-1": {"(ζ, 0, 0)": {"ζ = 0": [0, 0, 0, 121, 126, 126, 175, 179, 191, 195, 204, 206, 206, 209, 222, 242, 254, 254, 310, 311, 311, 312, 316, 328, 328, 333, 337, 355, 355, 371, 373, 385, 385, 389, 394, 403, 415, 423, 441, 441, 443, 455, 467, 473, 484, 509, 522, 526, 527, 527, 568, 597, 606, 606, 615, 631, 655, 655, 676, 694], "ζ = 3/4*": [94, 98, 107, 110, 127, 139, 150, 159, 168, 178, 182, 196, 220, 229, 236, 237, 241, 266, 280, 297, 305, 315, 319, 320, 328, 335, 342, 346, 352, 359, 362, 373, 377, 382, 396, 406, 410, 419, 427, 430, 445, 450, 477, 492, 503, 509, 518, 527, 541, 555, 577, 583, 591, 613, 632, 635, 649, 663, 672, 684], "ζ = 3/2": [93, 104, 115, 119, 131, 136, 139, 156, 156, 165, 184, 201, 214, 221, 231, 264, 268, 274, 278, 291, 300, 304, 317, 318, 326, 328, 345, 353, 355, 356, 365, 367, 378, 382, 394, 407, 411, 414, 425, 430, 438, 441, 475, 504, 505, 512, 514, 532, 546, 548, 565, 577, 603, 613, 632, 645, 653, 660, 671, 685]}, "(ζ, ζ, 0)": {"ζ = 0": [0, 0, 0, 121, 126, 126, 175, 179, 191, 195, 204, 206, 206, 209, 222, 242, 254, 254, 310, 311, 311, 312, 316, 328, 328, 333, 337, 355, 355, 371, 373, 385, 385, 389, 394, 403, 415, 423, 441, 441, 443, 455, 467, 473, 484, 509, 522, 526, 527, 527, 568, 597, 606, 606, 615, 631, 655, 655, 676, 694], "ζ = 1/3*": [78, 84, 108, 118, 133, 142, 146, 156, 167, 174, 181, 198, 210, 215, 229, 254, 275, 280, 289, 295, 303, 303, 310, 323, 327, 331, 344, 347, 353, 363, 365, 371, 375, 391, 393, 411, 413, 416, 427, 430, 440, 447, 475, 492, 499, 512, 515, 532, 537, 555, 567, 581, 595, 612, 626, 644, 652, 658, 678, 684], "ζ = 1/2": [93, 104, 115, 119, 131, 136, 139, 156, 156, 165, 184, 201, 214, 221, 231, 264, 268, 274, 278, 291, 300, 304, 317, 318, 326, 328, 345, 353, 355, 356, 365, 367, 378, 382, 394, 407, 411, 414, 425, 430, 438, 441, 475, 504, 505, 512, 514, 532, 546, 548, 565, 577, 603, 613, 632, 645, 653, 660, 671, 685]}, "(0, 0, ζ)": {"ζ = 0": [0, 0, 0, 122, 126, 126, 175, 175, 192, 195, 206, 206, 209, 209, 224, 242, 254, 254, 310, 311, 311, 312, 312, 328, 328, 328, 333, 355, 355, 371, 373, 373, 385, 385, 396, 415, 418, 427, 441, 441, 443, 443, 455, 484, 484, 503, 526, 526, 527, 527, 554, 606, 606, 615, 615, 631, 655, 655, 676, 698], "ζ = 3/4*": [73, 73, 117, 124, 129, 129, 163, 163, 176, 176, 179, 204, 215, 215, 227, 250, 250, 282, 283, 283, 298, 319, 319, 329, 331, 331, 343, 343, 347, 366, 366, 373, 383, 383, 391, 405, 416, 416, 420, 448, 448, 451, 477, 497, 497, 501, 519, 519, 545, 545, 574, 593, 593, 619, 619, 621, 660, 660, 673, 683], "ζ = 3/2": [111, 115, 115, 120, 120, 120, 162, 162, 167, 167, 191, 192, 212, 212, 229, 229, 254, 272, 272, 293, 303, 309, 309, 331, 331, 335, 335, 348, 352, 360, 360, 372, 372, 376, 400, 409, 409, 415, 419, 432, 432, 455, 459, 502, 503, 503, 525, 525, 566, 566, 573, 573, 588, 625, 646, 646, 650, 650, 664, 687]}}, "density_of_states": {"bin_width_cm-1": 40, "percent_of_modes": [0, 1, 5, 6, 7, 6, 5, 8, 11, 9, 8, 5, 6, 5, 5, 4, 6, 2]}, "mean_frequency_cm-1": 372, "mean_frequency_by_element_cm-1": {"Sc": 283, "Ir": 176, "O": 449}, "debye_temperature_of_the_mean_frequency_K": 714, "widest_gap_cm-1": 0, "zero_point_energy_meV_per_atom": 69.2, "vibrational_free_energy_meV_per_atom": {"50 K": 69, "100 K": 68, "200 K": 61, "298 K": 47, "600 K": -32, "1000 K": -191}, "vibrational_entropy_J_per_K_mol_atoms": {"50 K": 0.7, "100 K": 3.3, "200 K": 10.4, "298 K": 17.1, "600 K": 32.0, "1000 K": 44.1}, "isochoric_heat_capacity_J_per_K_mol_atoms": {"50 K": 1.8, "100 K": 6.3, "200 K": 14.4, "298 K": 18.8, "600 K": 23.1, "1000 K": 24.2}, "isochoric_specific_heat_at_298_K_J_per_g_K": 0.445, "mean_on_site_force_constant_N_per_m": {"Sc": 248, "Ir": 526, "O": 210}, "rms_displacement_along_one_axis_at_298_K_Å": {"Sc": 0.066, "Ir": 0.055, "O": 0.075}, "rms_displacement_along_one_axis_at_0_K_Å": {"Sc": 0.04, "Ir": 0.026, "O": 0.053}, "rms_displacement_by_axis_at_298_K_Å": {"Sc": {"c": 0.068, "perpendicular to c": 0.065}, "Ir": {"c": 0.057, "perpendicular to c": 0.054}, "O": {"c": 0.078, "perpendicular to c": 0.073}}}, "ground_state": {"method": "r²SCAN", "program": "dft", "energy_above_hull_meV_per_atom": 74, "magnetic_order": "none"}, "notes_on_the_results": {"notes": ["The zone's boundary is listed only where a wave doubles the cell. The softest mode there has 54% of its kinetic energy on Ir, 28% on Sc and 19% on O.", "The spectrum has no gap wider than 6 cm⁻¹."]}, "run_times": {"this_property": ["r²SCAN single point, 96 runs: from 10 s (20 atoms, 72 k-points) to 30 s (40 atoms, 36 k-points) on 16 vCPUs (AMD EPYC), summing to 33 min.", "r²SCAN DFPT permittivity and Born charges with their ground state (20 atoms, 81 k-points, further k-points of its own for the field's response): 18 s on 16 vCPUs (AMD EPYC).", "phonopy, phonon spectrum and thermal properties from given force constants (20 atoms): 6 s on 4 vCPUs (Intel Xeon).", "phonopy, phonon density of states from given force constants (20 atoms): 3 s on 4 vCPUs (Intel Xeon).", "phonopy, phonon dispersion from given force constants (20 atoms): 2 s on 4 vCPUs (Intel Xeon).", "Together these used 9.0 vCPU-hours."]}}